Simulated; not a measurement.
{"formula": "EuAuIn", "space_group": "Pnma", "property": "magnetic ground state among collinear orders", "method": {"name": "r²SCAN", "program": "dft", "known_error": "On compounds whose moments are Eu's in our tests, it told rightly whether a magnet has a net moment or is an antiferromagnet in 40 of 65, gave a net moment to 25 of the 51 antiferromagnets, and gave moments to all 6 that have no magnetic order. Its competing phases and elements may have used one too. Put on one zero, their energies agreed within 0.13 meV per atom in nine of ten, but about one magnetic run in fifty ended in another state."}, "notes": ["The moments are spins alone, and a site's is that within a sphere whose radius is about 0.4 of its atom's shortest bond.", "The values with spin–orbit coupling rest on a further run, with no atom moved and the spins started along c. All the others leave it out.", "r²SCAN puts Eu's filled 4f levels too high, which narrows the gap of a compound of divalent Eu or closes it, and its volume can be 5% too small.", "r²SCAN can choose the wrong magnetic order in a metal."], "caution": "Some of these results are doubtful; see the notes after them.", "values": {"magnetic_order": "antiferromagnetic", "kind_of_order_is_decided_in_this_method": false, "net_moment_μB_per_formula_unit": 0.0, "site_moments_μB": {"Eu": [6.84, -6.84]}, "with_spin_orbit": {"sizes_of_spin_moments_μB": {"Eu": 6.79}}, "without_it_on_the_same_k_points": {"sizes_of_spin_moments_μB": {"Eu": 6.84}}, "list_of_orders": [{"order": "the ground state's order (spins opposed in 3/4 of the Eu–Eu pairs at 3.94 Å and all at 4.73 Å)", "energy_meV_per_magnetic_atom": -1.0}, {"order": "parallel spins", "energy_meV_per_magnetic_atom": 0}, {"order": "spins opposed in half of the Eu–Eu pairs at 3.94 Å and all at 4.73 Å", "energy_meV_per_magnetic_atom": 1.3}, {"order": "spins opposed in half of the Eu–Eu pairs at 3.94 Å and none at 4.73 Å", "energy_meV_per_magnetic_atom": 7.3}, {"order": "spins opposed in all of the Eu–Eu pairs at 3.94 Å and none at 4.73 Å", "energy_meV_per_magnetic_atom": 8.2}]}, "structure": {"cell": {"a": 7.581, "b": 4.747, "c": 8.362}, "sites": [["Eu", "4c", 0.0221, 0.25, 0.1888], ["Au", "4c", 0.2796, 0.25, 0.8904], ["In", "4c", 0.1636, 0.25, 0.5693]], "relaxed_in": "r²SCAN", "starting_structure": "a measured one from the Crystallography Open Database"}, "measured": ["The measured magnetic order is antiferromagnetic, at 5 K, by magnetisation measurements (Pöttgen, Journal of Materials Chemistry, 1996).", "A real order can be non-collinear, or repeat over a longer distance than any of the few arrangements that are calculated."], "ground_state": {"method": "r²SCAN", "program": "dft", "energy_above_hull_meV_per_atom": 0}, "notes_on_the_results": {"notes": ["By their coarse meshes of k-points, the list's energies can be several meV off.", "The magnetic order is undecided, since the lowest states are too close to rank with confidence. One of them has a net moment of 7.1 μB per formula unit, and the values are for another. Spins are opposed in all of the Eu–Eu pairs at 3.93 Å and in half at 3.96 Å. The spins form (210) layers 1.2 to 1.7 Å apart, two up and two down.", "This is the lowest state found from 11 collinear starts. The list's distances and energies, per Eu, are from rougher runs with fewer k-points, on the structure relaxed from parallel spins. With the two compared states relaxed and with the full k-points, this state lies 1.5 meV per Eu below parallel spins. The list leaves out further states, from +7.8 up.", "In its magnetic order, a distortion strains the crystal by up to 0.2%, which is averaged out in the structure that is given.", "Spin–orbit coupling takes the ground state's density of states at the Fermi level from 0.60 to 0.88 per eV per atom. So large a change may come from a sharp peak, and is then unreliable."]}}